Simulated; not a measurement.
{"formula": "NaV3(SO4)2(OH)6", "space_group": "R-3m", "property": "magnetic ordering temperature, exchange couplings and magnons", "method": {"name": "r²SCAN+U (U = 1 eV on V) fit to collinear orders' energies, with a classical Monte Carlo", "program": "The DFT code and UppASD 6.0.2", "known_error": "On oxides and fluorides with a U it was mostly too low, and came within a quarter of the measured ordering temperature for 7 of 9 in our first test but only 1 of 11 in a second, where it gave 0.1 to 2 times the measured one, and it was far too high for a ferromagnetic iodide."}, "notes": ["These values belong to the calculated collinear order, which may well not be the real one, and another order would have others.", "The couplings are from the energies of collinear orders, with the relaxed crystal held. 14 runs were made, in cells of up to 52 atoms. The k-meshes have 24 to 50 points.", "The model leaves out anisotropy, which can hold a collinear order against a small gain.", "The Curie–Weiss temperature is much rougher than an ordering temperature, and can have the wrong sign where couplings compete.", "A coupling's neighbours are the number of such pairs that an atom of its first site has, on average.", "With the same couplings, quantum spins S would have mean-field and Curie–Weiss temperatures (S + 1)/S times as large as these classical ones.", "With a U the couplings and magnons may still be too strong. Classical spins order too low, which can hide that in the temperature.", "The remaining notes are on the crystal's structure and ground state.", "In our tests on oxides, the gap in r²SCAN with a U missed measured ones by 0.5 eV on average, and was about as often too wide as too narrow.", "r²SCAN+U can choose the wrong magnetic order, or give one to a crystal that really has none."], "caution": "Some of these results are doubtful; see the notes after them.", "values": {"curie_temperature_K": null, "mean_field_temperature_K": 89, "curie_weiss_temperature_K": 89, "model_keeps_the_order": false, "magnon_bandwidth_meV": null, "mean_spins_with_what_they_induce_μB": {"V": 2.0}, "chief_couplings": [{"pair": "V–V", "distance_Å": 3.64, "neighbours": 4, "J_meV": 5.72}, {"pair": "V–V", "distance_Å": 5.99, "neighbours": 4, "J_meV": -0.01}, {"pair": "V–V", "distance_Å": 6.31, "neighbours": 4, "J_meV": 0.03}]}, "measured": ["Measured: Curie-Weiss temperature 53 K.", "Measured: Curie-Weiss temperature 52 K (jarosite)."], "structure": {"cell": {"a": 7.286, "c": 16.832}, "sites": [["Na", "3a", 0, 0, 0], ["V", "9d", 0.5, 0, 0.5], ["H", "18h", 0.1386, 0.8614, 0.5615], ["S", "6c", 0, 0, 0.3111], ["O", "6c", 0, 0, 0.3982], ["O", "18h", 0.111, 0.889, 0.7179], ["O", "18h", 0.127, 0.873, 0.1331]], "relaxed_in": "r²SCAN+U (U = 1 eV on V)", "starting_structure": "a measured one, of the deuterated compound, from the Crystallography Open Database"}, "ground_state": {"method": "r²SCAN+U", "program": "dft", "energy_above_hull_meV_per_atom": 0, "magnetic_order": "ferromagnetic", "kind_of_order_is_decided_in_this_method": false}, "notes_on_the_results": {"notes": ["They are fitted to E = −Σ J e·e over pairs of unit vectors, so a positive J favours parallel spins. There are 7 couplings, out to 7.3 Å, which take in those of longer bonds. Of the couplings, 4 are too small to tell from none, and taken as none. The fit misses the energies by 0.01 meV per spin, where those energies span 15 meV per spin.", "All of one atom's couplings add up to: V +23.0 meV.", "Cooled in UppASD, the model ends in another collinear order, 0.04 meV per spin below this order. That gain is 0.3% of the cooled state's energy. In that state the V–V pairs at 5.99 Å that are parallel in this order have a mean cosine of −1.00.", "In a classical Monte Carlo (UppASD) the cooled state orders at 37 K, against 89 K in mean field. Since that state isn't the collinear order that was calculated, only the mean-field figure, which is nearly the same for both, is given as a value. In one direction its order has next to no stiffness, since its layers or chains are hardly coupled or since couplings cancel, and a lone layer or chain of such spins never quite orders. So the Monte Carlo's figure is only an estimate: the temperature at which the order spreads across the finite sample that was simulated, or across one of its layers. Whether and where the real crystal orders would depend on its anisotropy and on quantum fluctuations, which are left out.", "The remaining notes are on the crystal's structure and ground state.", "The magnetic order is undecided, since the lowest states are too close to rank with confidence."]}, "run_times": {"this_property": ["r²SCAN+U single point, 13 runs (spin-polarised): from 10 s (26 atoms, 50 k-points) to 27 s (52 atoms, 24 k-points) on 16 vCPUs (AMD EPYC), summing to 4.2 min.", "r²SCAN+U single point (26 atoms, 50 k-points, spin-polarised): 22 s on 4 vCPUs (AMD EPYC).", "UppASD, classical Heisenberg Monte Carlo temperature scan with the model's ground state (3 spins and 18 couplings per cell, supercells of some thousands of spins): 53 s on 16 vCPUs (Intel Xeon).", "Together these used 84 vCPU-minutes."]}}